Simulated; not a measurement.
{"formula": "MgGa2O4", "space_group": "Cm", "property": "band gap", "method": {"name": "HSE06, without phonons or spin–orbit coupling, but for the values that name the coupling", "program": "dft", "known_error": "In our tests on crystals other than halides to which it gave 4 to 6 eV, HSE06 missed 14 measured band gaps by 0.4 eV on average, nearly always too narrow, and 28 edges of absorption by as much, either way."}, "caution": "The crystal's structure or ground state is in some doubt; see the notes after the results.", "structure": {"cell": {"a": 10.115, "b": 5.895, "c": 14.3, "beta": 90.08}, "sites": [["Mg", "2a", 0, 0, 0], ["Mg", "2a", 0.0052, 0, 0.6243], ["Mg", "2a", 0.1666, 0, 0.1664], ["Mg", "2a", 0.3327, 0, 0.3331], ["Mg", "2a", 0.5007, 0, 0.4984], ["Mg", "2a", 0.8347, 0, 0.834], ["Ga", "2a", 0.327, 0, 0.7068], ["Ga", "2a", 0.3402, 0, 0.9573], ["Ga", "2a", 0.6604, 0, 0.0444], ["Ga", "2a", 0.6666, 0, 0.6616], ["Ga", "2a", 0.6727, 0, 0.2868], ["Ga", "2a", 0.9932, 0, 0.3778], ["Ga", "4b", 0.0827, 0.247, 0.8342], ["Ga", "4b", 0.2487, 0.2527, 0.4985], ["Ga", "4b", 0.4166, 0.2499, 0.1667], ["O", "2a", 0.0073, 0, 0.7627], ["O", "2a", 0.1644, 0, 0.9129], ["O", "2a", 0.1705, 0, 0.4211], ["O", "2a", 0.3293, 0, 0.5766], ["O", "2a", 0.3379, 0, 0.0889], ["O", "2a", 0.4946, 0, 0.2445], ["O", "2a", 0.5077, 0, 0.7509], ["O", "2a", 0.6618, 0, 0.9103], ["O", "2a", 0.67, 0, 0.4177], ["O", "2a", 0.821, 0, 0.5782], ["O", "2a", 0.8381, 0, 0.0871], ["O", "2a", 0.9954, 0, 0.2445], ["O", "4b", 0.075, 0.2413, 0.0868], ["O", "4b", 0.096, 0.2701, 0.5796], ["O", "4b", 0.2417, 0.2641, 0.7504], ["O", "4b", 0.2584, 0.2408, 0.2448], ["O", "4b", 0.4078, 0.2418, 0.4204], ["O", "4b", 0.4242, 0.2568, 0.9131]], "relaxed_in": "r²SCAN", "starting_structure": "a calculated one from the Alexandria database"}, "values": {"band_gap_eV": 4.55, "gap_type": "direct", "valence_top_at": "Γ", "conduction_bottom_at": "Γ", "least_direct_gap_eV": 4.55, "band_gap_with_spin_orbit_eV": 4.55}, "ground_state": {"method": "r²SCAN", "program": "dft", "energy_above_hull_meV_per_atom": 12, "band_gap_eV": 3.47, "magnetic_order": "none"}, "notes_on_the_results": {"notes": ["Spin–orbit coupling doesn't change the gap in r²SCAN on this structure, and so is taken not to change HSE06's.", "The remaining notes are on the crystal's structure and ground state.", "The crystal lies 12 meV per atom above another structure of this formula, one from OQMD in space group P4_122."]}, "run_times": {"this_property": ["HSE06 single point with band energies (42 atoms, 16 k-points, bands at 3 k-points): 61 s on 16 vCPUs (AMD EPYC).", "r²SCAN+SOC single point with band energies (42 atoms, 24 k-points, with a search for the band edges over many further k-points): 2.7 min on 16 vCPUs (AMD EPYC).", "Together these used 59 vCPU-minutes.", "Of these, the runs added for a study of the band edges with spin–orbit coupling (methods run: r²SCAN+SOC) used 43 vCPU-minutes.", "A calculation may also rest on runs that weren't added for it."]}}